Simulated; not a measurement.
{"formula": "Na2UTe3", "space_group": "C2/m", "property": "Bader charges", "method": {"name": "r²SCAN+rVV10, with Bader's analysis of the density", "program": "our DFT code", "known_error": "In our tests on over 100 crystals, our DFT code's and VASP's mean charges of an element differed by 0.01 e in the median, and by about 0.3 e at most, in perchlorates, where our DFT code's match a calculation with all the electrons."}, "notes": ["A Bader charge is not an oxidation state: in a salt it's usually smaller, and in an alloy it also counts how the atoms share the space.", "Our own script averages the atoms' charges, and gives any maximum of the density on a bond between two like atoms of a non-metal or metalloid to those atoms.", "Electrons between the atoms, as in an electride, count as an atom's unless the density has a maximum there.", "The values leave out spin–orbit coupling.", "The remaining notes are on the crystal's structure and ground state.", "A partly filled 5f shell has several states in r²SCAN, and a calculation can end in one that is up to 0.1 eV per atom above the lowest, with another gap and another ranking of the magnetic orders. In our tests, r²SCAN's volumes for metals with moments on uranium ran from 4% too small to 7% too large.", "DFT can miss strong correlation in the 5f bands of uranium, so the real states at the Fermi level may be quite different.", "The ground state's two gaps alone don't show whether spin–orbit coupling has inverted the bands.", "r²SCAN+rVV10 can give a metal moments that are too large, or that the real one lacks, and can choose the wrong order."], "caution": "The crystal's structure or ground state is in some doubt; see the notes after the results.", "values": {"mean_charges_e": {"Na": 0.85, "U": 1.78, "Te": -1.16}, "mean_basin_volumes_Å3": {"Na": 10.2, "U": 22.8, "Te": 49.3}}, "structure": {"cell": {"a": 7.732, "b": 13.392, "c": 7.815, "beta": 109.29}, "sites": [["Na", "2a", 0, 0, 0], ["Na", "2d", 0, 0.5, 0.5], ["Na", "4g", 0, 0.3395, 0], ["U", "4h", 0, 0.1674, 0.5], ["Te", "4i", 0.2296, 0, 0.737], ["Te", "8j", 0.2455, 0.175, 0.2626]], "relaxed_in": "r²SCAN+rVV10", "starting_structure": "a calculated one, made by putting other elements into a structure from the Materials Project or the Crystallography Open Database and relaxing it with the learned potential PET-OMat"}, "ground_state": {"method": "r²SCAN+rVV10", "program": "our DFT code", "energy_above_hull_meV_per_atom": 0, "magnetic_order": "ferromagnetic", "kind_of_order_is_decided_in_this_method": false}, "notes_on_the_results": {"notes": ["The remaining notes are on the crystal's structure and ground state.", "The ground state's moments on uranium are the spins alone, without the orbital moments that spin–orbit coupling brings. The real moments on uranium, and their order, may be quite different, and in many such metals they vanish.", "The magnetic order is undecided, since an order that lay near or below parallel spins in rougher runs has no final run on this structure.", "The gap depends on the magnetic order: on the k-points of the final runs in r²SCAN+rVV10, an order with opposed spins at +11.9 meV per U has a gap of about 0.4 eV, where the given order has none.", "The ground state's bands, in r²SCAN+rVV10, touch or overlap only slightly, and that functional can close a real gap."]}, "run_times": {"this_property": ["Our DFT code, r²SCAN+rVV10 single point with Bader charges, with its SCF unconverged (24 atoms, 140 k-points, spin-polarised): 38 min on 16 vCPUs (Intel Xeon).", "Our DFT code, r²SCAN+rVV10 single point with Bader charges (24 atoms, 140 k-points, spin-polarised): 66 min on 32 vCPUs (Intel Xeon).", "Together these used 46 vCPU-hours."]}}